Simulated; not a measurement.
{"formula": "Ca6MnO8", "space_group": "Fm-3m", "property": "lattice thermal conductivity", "of": {"temperature_K": 600}, "method": {"name": "the phonons' Boltzmann equation with three-phonon, four-phonon and isotope scattering but none by spins, and wave-like tunnelling between branches, on forces from r²SCAN+U", "program": "The DFT code, phono3py 4.13 and FourPhonon 1.3, with our own scripts for the force constants", "known_error": "In our test of r²SCAN near 300 K on 44 crystals that are bonded in three dimensions, it lay typically 13% above single crystals' measured values and 50% above polycrystals', and one in ten was off by a factor of 2. None of those was a metal or a magnet, or held hydrogen."}, "notes": ["The crystal is taken as perfectly ordered, and any mixing of its elements on one kind of site, as in a solid solution, would usually lower the conductivity, and greatly if their masses differ widely.", "The conductivity is a mean over directions, for the perfect lattice as it is at 0 K, whether or not that survives to this temperature.", "The force constants were fitted to the forces in 20 randomly displaced supercells, with Born charges found by perturbation theory with PBEsol+U, on the crystal as relaxed in that, with a U of 3.9 eV on Mn.", "The strongest bonds set the cubic forces' share, which says little of a loosely held atom.", "The carriers' medians are weighted by the heat that each mode carries, and that of the free path needn't be the product of the other two. These medians follow whichever modes still carry the heat, so more scattering can raise them.", "Branches are counted from the lowest at each wavevector.", "The phonons' mesh has 729 wavevectors, and a listed mode's share of the heat is that of all its equivalent wavevectors together. The modes nearest Γ also stand for the longer waves that the mesh misses, so their shares, and those of the lowest frequencies, depend on the mesh.", "Tunnelling between branches is in the conductivity, and is left out of the shares of the heat and of the medians.", "An element's sites are numbered in the order in which the structure lists them.", "The heat capacity and the diffusivity too are the vibrations' alone.", "Wavevectors q are in the reciprocal axes of the conventional cell.", "The remaining notes are on the crystal's structure and ground state.", "In our tests on oxides, the gap in r²SCAN with a U missed measured ones by 0.5 eV on average, and was about as often too wide as too narrow.", "r²SCAN+U can choose the wrong magnetic order, or give one to a crystal that really has none."], "structure": {"cell": {"a": 9.379}, "sites": [["Ca", "24d", 0, 0.25, 0.25], ["Mn", "4a", 0, 0, 0], ["O", "8c", 0.25, 0.25, 0.25], ["O", "24e", 0.2106, 0, 0]], "relaxed_in": "r²SCAN+U (U = 1.7 eV on Mn)", "starting_structure": "a calculated one, made by putting other elements into a structure from the Materials Project or the Crystallography Open Database and relaxing it with the learned potential PET-OMat"}, "values": {"conductivity_W_per_m_K": 4.8, "isotopically_pure_conductivity_W_per_m_K": 4.9, "conductivity_in_100_nm_grains_W_per_m_K": 3.7, "frequency_below_which_heat_is_carried_in_100_nm_grains_cm-1": {"50%": 106, "90%": 279}, "percent_of_heat_by_the_lowest_three_branches_in_100_nm_grains": 66, "lattice_thermal_diffusivity_mm2_per_s": 1.7, "isochoric_heat_capacity_MJ_per_m3_K": 2.85, "heat_carriers": {"median_free_path_nm": 19, "median_speed_km_per_s": 4.3, "median_lifetime_ps": 4.7, "percent_of_heat_capacity_that_carries_half_the_heat": 0.7}, "frequency_below_which_heat_is_carried_cm-1": {"50%": 86, "90%": 251}, "percent_of_heat_by_frequency_cm-1": {"0 to 50": 15, "50 to 100": 40, "100 to 150": 20, "150 to 200": 8, "200 to 250": 6, "250 to 300": 4, "300 to 350": 2, "over 350": 4}, "percent_of_heat_by_branch": {"1": 30, "2": 23, "3": 22, "4": 2, "5": 1, "6": 4, "7 to 45": 19}, "modes_that_carry_the_most_heat": [{"branch": 3, "at": "q = (1/9, 1/9, 1/9)", "equivalent_wavevectors": 8, "frequency_cm-1": 54, "speed_km_per_s": 7.8, "lifetime_ps": 16, "percent_of_heat": 9.2}, {"branch": 1, "at": "q = (2/9, 0, 0)", "equivalent_wavevectors": 6, "frequency_cm-1": 36, "speed_km_per_s": 4.4, "lifetime_ps": 38, "percent_of_heat": 4.9}, {"branch": 2, "at": "q = (2/9, 0, 0)", "equivalent_wavevectors": 6, "frequency_cm-1": 36, "speed_km_per_s": 4.4, "lifetime_ps": 38, "percent_of_heat": 4.9}, {"branch": 1, "at": "q = (2/9, 2/9, 0)", "equivalent_wavevectors": 12, "frequency_cm-1": 51, "speed_km_per_s": 4.5, "lifetime_ps": 20, "percent_of_heat": 4.7}, {"branch": 1, "at": "q = (4/9, 2/9, 0)", "equivalent_wavevectors": 24, "frequency_cm-1": 79, "speed_km_per_s": 4.3, "lifetime_ps": 10, "percent_of_heat": 3.3}, {"branch": 3, "at": "q = (2/9, 2/9, 0)", "equivalent_wavevectors": 12, "frequency_cm-1": 87, "speed_km_per_s": 7.3, "lifetime_ps": 5.3, "percent_of_heat": 3.1}, {"branch": 1, "at": "q = (1/3, 1/9, 1/9)", "equivalent_wavevectors": 24, "frequency_cm-1": 59, "speed_km_per_s": 4.2, "lifetime_ps": 7.9, "percent_of_heat": 2.9}, {"branch": 1, "at": "q = (1/9, 1/9, 1/9)", "equivalent_wavevectors": 8, "frequency_cm-1": 33, "speed_km_per_s": 4.8, "lifetime_ps": 13, "percent_of_heat": 2.7}], "heat_capacity_weighted_anharmonic_linewidth_percent_of_frequency": 3.6, "cubic_forces_at_classical_thermal_displacements_percent_of_harmonic": 21, "four_phonon_percent_of_heat_carrying_phonons_scattering": 7, "tunnelling_percent_of_conductivity": 13}, "ground_state": {"method": "r²SCAN+U", "program": "dft", "energy_above_hull_meV_per_atom": 19, "magnetic_order": "antiferromagnetic"}, "notes_on_the_results": {"notes": ["The forces are those of the antiferromagnetic state that was calculated, at 0 K. Its spins then have less symmetry than the crystal, so the fit averages the force constants over their domains, and misses the harmonic forces by 1.0%. Heat that the spins carry is left out, and so is their scattering of phonons. That scattering would lower the lattice's part, above all where the spins are disordered. In our test at 300 K, MnF₂, MnO and MnTe, and NiO and Fe₂O₃ with a U, came out at 0.7 to 1.4 times their measured conductivities, but Cr₂O₃ at 3.4 times.", "The conductivity would be 8% higher without four-phonon scattering, and unchanged in the relaxation-time approximation.", "Our own correction for the longest sound waves, which phono3py's mesh samples poorly, gives 12% of the conductivity.", "The grains' walls are taken to scatter every phonon. The conductivity in grains includes 0.65 W/(m K) of tunnelling, which was calculated again with the walls' scattering added to the modes' widths.", "Tunnelling isn't calculated again for the mean values without four-phonon scattering and with one isotope of each element, but is held at 0.65 W/(m K).", "By the fitted force constants, the lowest optical mode at Γ is 139 cm⁻¹, with 98% of its kinetic energy on Ca; and the lowest mode of the waves that double the cell, at L, is 114 cm⁻¹, moving the atoms mostly across the wavevector, with 63% of its kinetic energy on Ca, 22% on O (18% on O2) and 15% on Mn. A mode can be low because its atoms are heavy, so these shares needn't show which atom is held most loosely.", "A separate calculation of its harmonic spectrum, by frozen waves, found no imaginary mode at its own wavevectors."]}, "run_times": {"this_property": ["Drawing of randomly displaced supercells: 2 s on 4 vCPUs (AMD EPYC).", "r²SCAN+U single point, 24 runs (spin-polarised): from 22 s (120 atoms, 2 k-points) to 2.3 min (150 atoms, 6 k-points) on 16 vCPUs, summing to 19 min.", "PBEsol+U single point, 2 runs (30 atoms, spin-polarised): 18 s (36 k-points) and 25 s (96 k-points) on 4 vCPUs (AMD EPYC).", "PBEsol+U relaxation (30 atoms, 36 k-points, spin-polarised, 5 steps): 14 s on 16 vCPUs (AMD EPYC).", "PBEsol+U single point with band energies, 2 runs (30 atoms, 96 k-points, spin-polarised): 21 s (bands at 11 k-points) and 32 s (bands at 42 k-points) on 16 vCPUs (AMD EPYC).", "PBEsol+U DFPT permittivity and Born charges with their ground state (30 atoms, 36 k-points, further k-points of its own for the field's response, spin-polarised): 47 s on 16 vCPUs (AMD EPYC).", "phono3py and FourPhonon, phonon Boltzmann transport with three-phonon scattering and randomly sampled four-phonon processes, after a fit of force constants to given forces (15 atoms, 729 three-phonon q-points): 97 s on 16 vCPUs (AMD EPYC).", "Together these used 6.1 vCPU-hours."]}}